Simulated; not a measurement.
{"formula": "Ho2NiB4O10", "space_group": "P2_1/c", "property": "lattice thermal conductivity", "of": {"temperature_K": 300}, "method": {"name": "the phonons' Boltzmann equation with three-phonon, four-phonon and isotope scattering but none by spins, and wave-like tunnelling between branches, on forces from r²SCAN+U", "program": "Our DFT code, phono3py 4.13 and FourPhonon 1.3, with our own scripts for the force constants", "known_error": "In our test of r²SCAN near 300 K on 44 crystals that are bonded in three dimensions, it lay typically 13% above single crystals' measured values and 50% above polycrystals', and one in ten was off by a factor of 2. None of those was a metal or a magnet, or held hydrogen."}, "notes": ["The conductivity is a mean over directions, for the perfect lattice as it is at 0 K, whether or not that survives to this temperature.", "The force constants were fitted to the forces in 70 randomly displaced supercells, with Born charges found by perturbation theory in our DFT code with PBEsol+U, on the crystal as relaxed in that, with a U of 6.2 eV on Ni.", "The forces are those of the ferromagnetic state that was calculated, at 0 K. Heat that the spins carry is left out, and so is their scattering of phonons. That scattering would lower the lattice's part, above all where the spins are disordered. In our test at 300 K, MnF₂, MnO and MnTe, and NiO and Fe₂O₃ with a U, came out at 0.7 to 1.4 times their measured conductivities, but Cr₂O₃ at 3.4 times.", "The strongest bonds set the cubic forces' share, which says little of a loosely held atom.", "The carriers' medians are weighted by the heat that each mode carries, and that of the free path needn't be the product of the other two. These medians follow whichever modes still carry the heat, so more scattering can raise them.", "Branches are counted from the lowest at each wavevector.", "The phonons' mesh has 135 wavevectors, and a listed mode's share of the heat is that of all its equivalent wavevectors together. The modes nearest Γ also stand for the longer waves that the mesh misses, so their shares, and those of the lowest frequencies, depend on the mesh.", "Tunnelling between branches is in the conductivity, and is left out of the shares of the heat and of the medians.", "The crystal is taken as perfectly ordered, and any mixing of its elements on one kind of site, as in a solid solution, would usually lower the conductivity, and greatly if their masses differ widely.", "The 4f levels of Ho, which scatter phonons and hold heat in a real crystal, are left out.", "The heat capacity and the diffusivity too are the vibrations' alone.", "Wavevectors q are in the reciprocal axes of the conventional cell.", "Our tests of these vibrations against measurement had no crystal with a partly filled 4f shell in the core.", "The remaining notes are on the crystal's structure and ground state.", "Ho is calculated as trivalent, with its 4f electrons held in the core, so their moment and levels are left out. Its PAW file is pslibrary's, regenerated with an added f projector that was set by agreement with VASP.", "In our tests on oxides of divalent Mn or Ni, the gap in r²SCAN with a U was mostly too narrow, by up to 1.8 eV.", "r²SCAN+U can choose the wrong magnetic order, or give one to a crystal that really has none."], "caution": "Some of these results are doubtful; see the notes after them.", "values": {"conductivity_W_per_m_K": 10, "conductivity_by_axis_W_per_m_K": null, "isotopically_pure_conductivity_W_per_m_K": 11, "conductivity_in_100_nm_grains_W_per_m_K": 5.3, "frequency_below_which_heat_is_carried_in_100_nm_grains_cm-1": {"50%": 88, "90%": 438}, "percent_of_heat_by_the_lowest_three_branches_in_100_nm_grains": 58, "lattice_thermal_diffusivity_mm2_per_s": 3.8, "isochoric_heat_capacity_MJ_per_m3_K": 2.73, "heat_carriers": {"median_free_path_nm": 100, "median_speed_km_per_s": 3.7, "median_lifetime_ps": 28, "percent_of_heat_capacity_that_carries_half_the_heat": 0.39}, "frequency_below_which_heat_is_carried_cm-1": {"50%": 64, "90%": 224}, "percent_of_heat_by_frequency_cm-1": {"0 to 50": 12, "50 to 100": 66, "100 to 150": 10, "150 to 200": 2, "200 to 250": 2, "250 to 300": 1, "300 to 350": 1, "350 to 400": 1, "400 to 450": 1, "over 450": 5}, "percent_of_heat_by_branch": {"1": 29, "2": 31, "3": 18, "4": 2, "5": 3, "6": 1, "7 to 102": 17}, "modes_that_carry_the_most_heat": [{"branch": 3, "at": "q = (1/9, 0, 0)", "equivalent_wavevectors": 2, "frequency_cm-1": 61, "speed_km_per_s": 7.1, "lifetime_ps": 55, "percent_of_heat": 7.9}, {"branch": 1, "at": "q = (1/9, 1/5, 0)", "equivalent_wavevectors": 4, "frequency_cm-1": 51, "speed_km_per_s": 3.8, "lifetime_ps": 92, "percent_of_heat": 7.6}, {"branch": 3, "at": "q = (0, 1/5, 0)", "equivalent_wavevectors": 2, "frequency_cm-1": 66, "speed_km_per_s": 6.6, "lifetime_ps": 37, "percent_of_heat": 5.5}, {"branch": 2, "at": "q = (0, 1/5, 0)", "equivalent_wavevectors": 2, "frequency_cm-1": 41, "speed_km_per_s": 4.2, "lifetime_ps": 78, "percent_of_heat": 4.8}, {"branch": 1, "at": "q = (0, 0, 1/3)", "equivalent_wavevectors": 2, "frequency_cm-1": 52, "speed_km_per_s": 4.0, "lifetime_ps": 56, "percent_of_heat": 4.4}, {"branch": 2, "at": "q = (1/9, 1/5, 0)", "equivalent_wavevectors": 4, "frequency_cm-1": 55, "speed_km_per_s": 4.0, "lifetime_ps": 42, "percent_of_heat": 3.9}, {"branch": 2, "at": "q = (1/9, 0, 0)", "equivalent_wavevectors": 2, "frequency_cm-1": 37, "speed_km_per_s": 4.4, "lifetime_ps": 66, "percent_of_heat": 3.6}, {"branch": 2, "at": "q = (0, 0, 1/3)", "equivalent_wavevectors": 2, "frequency_cm-1": 53, "speed_km_per_s": 4.2, "lifetime_ps": 37, "percent_of_heat": 3.2}], "heat_capacity_weighted_anharmonic_linewidth_percent_of_frequency": 0.97, "cubic_forces_at_classical_thermal_displacements_percent_of_harmonic": 11, "four_phonon_percent_of_heat_carrying_phonons_scattering": 4, "tunnelling_percent_of_conductivity": 5}, "structure": {"cell": {"a": 4.499, "b": 7.205, "c": 9.343, "beta": 91.28}, "sites": [["Ho", "4e", 0.0039, 0.1014, 0.6654], ["Ni", "2a", 0, 0, 0], ["B", "4e", 0.4633, 0.0961, 0.161], ["B", "4e", 0.472, 0.7349, 0.0849], ["O", "4e", 0.2231, 0.5965, 0.3334], ["O", "4e", 0.2502, 0.6079, 0.0392], ["O", "4e", 0.3217, 0.5925, 0.6427], ["O", "4e", 0.3259, 0.1702, 0.295], ["O", "4e", 0.3319, 0.2068, 0.0373]], "relaxed_in": "r²SCAN+U (U = 2.4 eV on Ni)", "starting_structure": "a measured one from the Crystallography Open Database"}, "ground_state": {"method": "r²SCAN+U", "program": "our DFT code", "energy_above_hull_meV_per_atom": 0, "magnetic_order_without_4f_moments": "ferromagnetic", "kind_of_order_is_decided_in_this_method": false}, "notes_on_the_results": {"notes": ["The values by direction aren't settled, since the mesh of phonons is too coarse for them.", "The conductivity would be 4% higher without four-phonon scattering, and unchanged in the relaxation-time approximation.", "Our own correction for the longest sound waves, which phono3py's mesh samples poorly, gives 21% of the conductivity.", "The grains' walls are taken to scatter every phonon. The conductivity in grains includes 0.48 W/(m K) of tunnelling, which was calculated again with the walls' scattering added to the modes' widths.", "Tunnelling isn't calculated again for the mean values without four-phonon scattering and with one isotope of each element, but is held at 0.47 W/(m K).", "By the fitted force constants, the lowest optical mode at Γ is 105 cm⁻¹, with 95% of its kinetic energy on Ho; and the lowest mode of the waves that double the cell, at q = (0, 0, 1/2), is 74 cm⁻¹, moving the atoms mostly along b, with 69% of its kinetic energy on Ho and 18% on O. A mode can be low because its atoms are heavy, so these shares needn't show which atom is held most loosely.", "A separate calculation of its harmonic spectrum, by frozen waves, found no imaginary mode at its own wavevectors.", "The remaining notes are on the crystal's structure and ground state.", "The magnetic order is undecided, since the lowest states are too close to rank with confidence.", "The gap depends on the order: in r²SCAN+U and on the same k-points, another state, with opposed spins and no net moment, has a gap that is 0.09 eV wider."]}, "run_times": {"this_property": ["Drawing of randomly displaced supercells: 6 s on 4 vCPUs (AMD EPYC).", "Our DFT code, r²SCAN+U single point, 74 runs (spin-polarised): from 14 s (102 atoms, 3 k-points) to 1.7 min (170 atoms, 6 k-points) on 16 vCPUs (AMD EPYC), summing to 48 min.", "Our DFT code, PBEsol+U single point (34 atoms, 36 k-points, spin-polarised): 36 s on 4 vCPUs (AMD EPYC).", "Our DFT code, PBEsol+U single point (34 atoms, 120 k-points, spin-polarised): 38 s on 16 vCPUs (AMD EPYC).", "Our DFT code, PBEsol+U relaxation (34 atoms, 36 k-points, spin-polarised, 6 steps): 61 s on 16 vCPUs (AMD EPYC).", "Our DFT code, PBEsol+U single point with band energies, 3 runs (34 atoms, 120 k-points, spin-polarised): from 41 s (bands at 55 k-points) to 62 s (bands at 90 k-points) on 16 vCPUs (AMD EPYC), summing to 2.4 min.", "Our DFT code, PBEsol+U DFPT permittivity and Born charges with their ground state (34 atoms, 36 k-points, 144-point k-mesh for the field's response in a reduced basis, spin-polarised): 5.0 min on 16 vCPUs (AMD EPYC).", "phono3py and FourPhonon, phonon Boltzmann transport with three-phonon scattering and randomly sampled four-phonon processes, after a fit of force constants to given forces (34 atoms, 135 three-phonon q-points): 11 min on 16 vCPUs (AMD EPYC).", "Together these used 18 vCPU-hours."]}}